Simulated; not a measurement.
{"formula": "MoCr2Pd9", "space_group": "P4/mmm", "property": "orbital make-up of the electronic states", "method": {"name": "r²SCAN, with Löwdin's projections of the states", "program": "our DFT code", "known_error": "In our tests on 61 crystals, our DFT code and VASP agreed within 0.05 eV on a centre and 1 point on a share nine times in ten, but another choice of orbitals often changes a share by 10 to 60% of itself, and typically moves a centre by 0.1 eV, or by 0.3 for an early metal's d and 0.7 for a metal's p."}, "notes": ["Our DFT code projects the states on free atoms' orbitals, made orthogonal by Löwdin's method, and our own script averages over energy, so counts and shares are approximate.", "A shell's centre is the mean energy of the middle 80% of its filled states, over all its element's atoms, and its marks are the means around their 10% and 90% points. Its count includes its share of the bonds, so a formally empty shell has one too.", "Energies are from the Fermi level, and states are counted down to −12 eV, or −17 for Mo 4d and Cr 3d. A shell may have gaps between its marks, so its centre is a mean and needn't be a level. Weight in a distant band can pull a mark far out, and the centre too.", "Densities of states are of both spins, and are converged to about 5%, except beside narrow peaks and in dips. Those at the Fermi level are averaged over about 0.1 eV, so beside a steep edge they take in its tail.", "The rest of the states lies in shells that aren't named, such as most elements' outer s, or in no orbital, as between the atoms. Most metals' empty p shells aren't projected on, so their neighbours' counts and shares take in part of that weight.", "The remaining notes are on the crystal's structure and ground state.", "r²SCAN puts the magnetic metals Cr, Fe and Co too low in energy beside many of their compounds, so one that has been made can seem unstable, most of all where that element is among its competing phases.", "r²SCAN can give a metal moments that are too large, or that the real one lacks, and can choose the wrong order."], "values": {"filled_shells": {"Mo 4d": {"electrons_per_atom": 5.0, "centre_eV": -3.06, "lower_mark_eV": -5.5, "upper_mark_eV": -0.3}, "Cr 3d": {"electrons_per_atom": 4.8, "centre_eV": -1.78, "lower_mark_eV": -4.3, "upper_mark_eV": -0.3}, "Pd 4d": {"electrons_per_atom": 9.3, "centre_eV": -3.01, "lower_mark_eV": -5.0, "upper_mark_eV": -0.9}}, "states_at_the_fermi_level_per_eV_per_atom": 0.99, "mean_states_per_eV_per_atom_in_ranges_from_the_fermi_level": {"−1.5 to 0 eV": 1.22, "−0.3 to 0 eV": 1.16, "0 to 0.3 eV": 0.69, "0 to 1.5 eV": 0.62}, "shares_at_the_fermi_level_percent": {"Pd 4d": 50, "Cr 3d": 25, "Mo 4d": 15, "the rest": 10}, "states_at_the_fermi_level_per_eV_per_atom_of_its_element": {"Mo 4d": 1.77, "Cr 3d": 1.51, "Pd 4d": 0.66}}, "structure": {"cell": {"a": 3.895, "c": 11.756}, "sites": [["Mo", "1a", 0, 0, 0], ["Cr", "2g", 0, 0, 0.3382], ["Pd", "1c", 0.5, 0.5, 0], ["Pd", "2e", 0, 0.5, 0.5], ["Pd", "2h", 0.5, 0.5, 0.3314], ["Pd", "4i", 0, 0.5, 0.1628]], "relaxed_in": "r²SCAN", "starting_structure": "a calculated one from the Alexandria database"}, "ground_state": {"method": "r²SCAN", "program": "our DFT code", "energy_above_hull_meV_per_atom": 22, "magnetic_order": "antiferromagnetic"}, "notes_on_the_results": {"notes": ["Within 1.5 eV of the Fermi level the density of states, per eV and atom and averaged over about 0.1 eV, is highest (1.42) at −1.35 eV. Within 1.5 eV of the Fermi level it is lowest (0.40) at the upper end of that range."]}, "run_times": {"this_property": ["Our DFT code, r²SCAN single point with density of states (24 atoms, 7×7×7 k-mesh, 12×12×12 k-mesh for the density of states, spin-polarised): 4.0 min on 16 vCPUs (AMD EPYC)."]}}